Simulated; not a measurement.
{"guest": "N", "face": "C49-TiSi₂(021)", "about": "N on the face and between the atoms under it. That bears on whether it gathers at the face of a growing film of TiSi2, or is buried in it. The face was cut from the crystal with a = 3.54, b = 13.59, c = 3.57 Å, with Si outermost. By rev-vdW-DF2's static energies this ending would take up more Si even at the film's Si-poor limit, so the real face would probably be partly covered.", "coverage": "4 N atoms in the cell, or 4.9 on each nm². One goes under the face while the others stay on their sites.", "method": "Plane-wave PAW DFT in VASP 6.6.1, with its usual datasets at 450 eV. rev-vdW-DF2 made the structures, from the proposals of the learned potential PET-MAD. RPBE, BEEF-vdW and r²SCAN+rVV10 are single points on those, with all lengths scaled to each one's own lattice. The face is an ideal one, in a small cell with no other defect, and energies are electronic unless they say otherwise. The slab is Ti24Si48, 11.8 Å thick with its lowest 24 atoms held, in a cell of 0.81 nm² by 25.3 Å. Its k-mesh is 2×2 shifted for structures and 4×4 shifted for energies, which are extrapolated from a Gaussian smearing of 0.2 eV, and have a dipole correction. The slab's runs have no spin, and each state was tested for a magnet from one start in rev-vdW-DF2. Against rev-vdW-DF2's, lengths are +0.8% in RPBE, -0.1% in BEEF-vdW, -0.4% in r²SCAN+rVV10. A depth is measured from the surface that a ball of radius 4 Å traces as it rolls over the film's nuclei. An atom is on the face where that is negative, shallow down to 2.37 Å, and deep from there to 4.73 Å.", "search": "PET-MAD relaxed 64 layers on the lone atom's sites, and DFT 2 of them. The layer is the lowest whose atoms all stay apart and on the face. The atom that goes under is PET-MAD's most weakly bound, among those whose removal moves no other by over 0.9 Å, if there are any. PET-MAD relaxed 480 starts of that atom, on the face and under it, and found 138 minima that leave the other atoms on their sites. DFT relaxed the lowest few of each zone. A zone's state is the lowest that ended there. Any structure in which whole planes of the film had slid was set aside, even if lower, since these values are for the unfaulted film. PET-MAD then tried 96 bands between near minima, and 48 pushes of the atom. A top is the highest saddle that DFT converged on the lowest route that was found between two states, and was followed down on both sides. A route may begin at any site on the face whose depth is less than −0.8 Å, since moves along the face are taken to be easier. A lower state or route may exist, and a hop this near the face needn't have the bulk's barrier. Last, as a test, each buried state with a film atom over 0.6 Å off its clean site was shaken at random, by about 0.08 Å an atom, and relaxed again. One such shake can miss an unstable state.", "known_errors": ["Our check against measurements, mostly quoted ones, had only lone atoms in pure metals, with no halogen and only two on a lattice site. It added the interstitials' zero-point energies. For the deepest H's energy against the enthalpy of solution in the bulk, in 14 cases (H), rev-vdW-DF2 was off by a mean 0.11 eV (24% of their mean size), and by 21% in the changes between them, which met our mark. The first figure is 42% in RPBE, 52% in BEEF-vdW and 23% in r²SCAN+rVV10. For the face's state against the deepest, beside the enthalpy of segregation, in 15 cases (C, S, Si and H), rev-vdW-DF2 was off by a mean 0.29 eV (23% of their mean size), and by 56% in the changes between them, which missed our mark. The first figure is 25% in RPBE, 25% in BEEF-vdW and 30% in r²SCAN+rVV10. Those on a lattice site were off by 0.70 eV (50%) and 0.75 eV (79%), against measurements that we had marked beforehand as weak.", "For the barriers against measured ones, most of which are of diffusion in the bulk and were set beside the inner hop's, in 15 cases (C, H, N and O), rev-vdW-DF2 was off by a mean 0.24 eV (18% of their mean size), and by 34% in the changes between them, which missed our mark. The first figure is 17% in RPBE, 19% in BEEF-vdW and 19% in r²SCAN+rVV10.", "In random samples, the differences between a case's states and tops moved by a mean 0.01 eV (1% of their mean size) and at most 0.10 eV, in 174 cases, with two more k-points each way in rev-vdW-DF2. Lone atoms' formation energies then moved by a mean 0.01 eV (1% of their mean size) and at most 0.14 eV, in 171 cases. The Bader charges' grid wasn't tested.", "Our DFT code, a second code with its own datasets, differed on the energies between states and tops by a mean 0.02 eV (1% of their mean size) and at most 0.14 eV, in 122 cases, and in r²SCAN+rVV10 by a mean 0.02 eV (1% of their mean size) and at most 0.15 eV, in 122 cases. It didn't repeat the formation energies.", "On lattice sites, a larger slab moved those differences in rev-vdW-DF2 by a mean 0.11 eV (13% of their mean size) and at most 0.53 eV, in 18 cases, and the formation energies by a mean 0.09 eV (5% of their mean size) and at most 0.59 eV, in 20 cases.", "Between the atoms, a larger slab moved those differences in rev-vdW-DF2 by a mean 0.08 eV (4% of their mean size) and at most 0.37 eV, in 9 cases, and the formation energies by a mean 0.05 eV (4% of their mean size) and at most 0.20 eV, in 9 cases.", "With three times the starts, on the same potential, 1 of 119 states and 1 of 15 tops were new or over 0.05 eV lower."], "states": {"on the face": {"mean_formation_energy_eV": {"from": "NH3 less 3/2 H2, in the gas", "rev-vdW-DF2": -0.41, "RPBE": 0.06, "BEEF-vdW": -0.25, "r²SCAN+rVV10": -0.35, "range": "0.47 eV, 176% of their mean size", "signs": "differ"}, "in_rev-vdW-DF2": {"depth_Å": -0.51, "height_over_the_clean_face's_outermost_atoms_Å": 0.17, "nearest_neighbours_Å": {"Si": [1.73, 1.76], "Ti": [2.26]}, "nearest_other_guest_Å": 2.72, "bader_charge_e": -2.03, "largest_move_of_a_film_atom_Å": 0.36, "strain_energy_of_the_film_without_its_guests_on_the_structures_mesh_eV": 1.05, "wavenumbers_cm-1": "258 315 841", "it_and_its_neighbours_Å": "N 0.00 0.00 0.17; Si 1.35 -1.02 -0.16; Si -1.51 0.88 0.33; Ti 0.76 1.49 -1.35; N 1.94 2.80 0.13; N -2.15 -3.12 0.17; N -2.68 -0.45 0.29"}}, "shallow": {"energy_over_that_on_the_face_eV": {"rev-vdW-DF2": 0.69, "RPBE": 0.76, "BEEF-vdW": 0.79, "r²SCAN+rVV10": 0.88, "range": "0.19 eV, 24% of their mean size", "signs": "agree"}, "in_rev-vdW-DF2": {"depth_Å": 0.12, "height_over_the_clean_face's_outermost_atoms_Å": -0.44, "nearest_neighbours_Å": {"Si": [1.81, 1.9], "Ti": [2.06, 2.07]}, "nearest_other_guest_Å": 2.67, "bader_charge_e": -1.91, "largest_move_of_a_film_atom_Å": 1.2, "strain_energy_of_the_film_without_its_guests_on_the_structures_mesh_eV": 2.12, "wavenumbers_cm-1": "345 380 627", "it_and_its_neighbours_Å": "N 0.00 0.00 -0.44; Si -0.06 -1.26 0.86; Si -0.71 -0.42 -2.15; Ti 1.85 0.13 -1.33; Ti -0.72 1.85 -1.03; N 3.01 1.32 0.11; N -1.11 -4.76 0.12; N -1.52 -2.10 0.22"}}, "deep": {"energy_over_that_on_the_face_eV": {"rev-vdW-DF2": 1.89, "RPBE": 2.01, "BEEF-vdW": 2.15, "r²SCAN+rVV10": 2.16, "range": "0.27 eV, 13% of their mean size", "signs": "agree"}, "in_rev-vdW-DF2": {"depth_Å": 3.88, "height_over_the_clean_face's_outermost_atoms_Å": -4.26, "nearest_neighbours_Å": {"Si": [1.85, 1.88, 1.9], "Ti": [2.01, 2.01]}, "nearest_other_guest_Å": 4.81, "bader_charge_e": -2.19, "largest_move_of_a_film_atom_Å": 0.41, "strain_energy_of_the_film_without_its_guests_on_the_structures_mesh_eV": 1.73, "wavenumbers_cm-1": "480 562 679", "it_and_its_neighbours_Å": "N 0.00 0.00 -4.26; Si -1.34 0.95 -5.10; Si 1.30 -0.89 -5.29; Si 0.11 -0.01 -2.36; Ti -1.05 -1.71 -4.15; Ti 1.24 1.58 -4.15; N 3.68 1.78 0.14; N -0.41 -4.19 0.16; N -0.76 -1.53 0.23"}}}, "barriers": {"rates": "By transition-state theory for one atom, at kT/h over the highest in free energy of the top and the two states, with no tunnelling or count of equivalent paths. Only that atom vibrates, harmonically and as in rev-vdW-DF2, with modes under 50 cm⁻¹ raised to that. At a top it has the two modes across its own motion.", "°C": [200, 300, 400], "from the face to the shallow state": {"route": "PET-MAD had only a detour, so DFT searched from the straight line between the buried state and a near site on the face.", "inward": {"barrier_eV": {"rev-vdW-DF2": 1.31, "RPBE": 1.4, "BEEF-vdW": 1.46, "r²SCAN+rVV10": 1.6, "range": "0.29 eV, 20% of their mean size"}, "rev-vdW-DF2_zero_point_change_to_the_top_eV": -0.02, "rev-vdW-DF2_prefactor_at_300_°C_per_s": "5.5e+12", "log10_rate_constant_per_s": {"rev-vdW-DF2": [-1.0, 1.4, 3.1], "RPBE": [-2.0, 0.6, 2.4], "BEEF-vdW": [-2.6, 0.1, 2.0], "r²SCAN+rVV10": [-4.1, -1.1, 1.0], "range": [3.1, 2.5, 2.1]}}, "outward": {"barrier_eV": {"rev-vdW-DF2": 0.62, "RPBE": 0.64, "BEEF-vdW": 0.67, "r²SCAN+rVV10": 0.73, "range": "0.11 eV, 17% of their mean size"}, "rev-vdW-DF2_zero_point_change_to_the_top_eV": -0.02, "rev-vdW-DF2_prefactor_at_300_°C_per_s": "6.8e+12", "log10_rate_constant_per_s": {"rev-vdW-DF2": [6.4, 7.5, 8.3], "RPBE": [6.2, 7.4, 8.2], "BEEF-vdW": [5.9, 7.1, 8.0], "r²SCAN+rVV10": [5.3, 6.6, 7.6], "range": [1.1, 0.9, 0.7]}}, "top_in_rev-vdW-DF2": {"depth_Å": 0.15, "height_over_the_clean_face's_outermost_atoms_Å": -0.53, "nearest_neighbours_Å": {"Si": [1.81, 1.99], "Ti": [1.98, 2.14]}, "nearest_other_guest_Å": 2.57, "bader_charge_e": -1.84, "largest_move_of_a_film_atom_Å": 0.73, "strain_energy_of_the_film_without_its_guests_on_the_structures_mesh_eV": 1.74, "wavenumbers_cm-1": "394 624", "it_and_its_neighbours_Å": "N 0.00 0.00 -0.53; Si -1.29 0.50 0.63; Ti 1.48 1.04 -1.33; Si -1.07 0.56 -2.11; Ti -0.72 -1.93 -1.11; N 2.57 2.31 0.07; N -1.57 -3.63 0.11; N -2.17 -1.02 0.39"}, "minima_on_its_two_sides_in_rev-vdW-DF2": {"outer": {"is": "on the face", "depth_Å": -0.51, "eV_against_the_top_on_the_structures_mesh": -1.31}, "inner": {"is": "shallow", "depth_Å": 0.12, "eV_against_the_top_on_the_structures_mesh": -0.6}}}, "from the shallow state to the deep state": {"route": "PET-MAD's route has 6 saddles, of which DFT tried the highest 4.", "inward": {"barrier_eV": {"rev-vdW-DF2": 2.66, "RPBE": 2.55, "BEEF-vdW": 2.7, "r²SCAN+rVV10": 2.85, "range": "0.30 eV, 11% of their mean size"}, "rev-vdW-DF2_zero_point_change_to_the_top_eV": -0.02, "rev-vdW-DF2_prefactor_at_300_°C_per_s": "6.1e+12", "log10_rate_constant_per_s": {"rev-vdW-DF2": [-15.4, -10.4, -7.0], "RPBE": [-14.3, -9.5, -6.2], "BEEF-vdW": [-15.8, -10.8, -7.3], "r²SCAN+rVV10": [-17.5, -12.2, -8.5], "range": [3.2, 2.7, 2.3]}}, "outward": {"barrier_eV": {"rev-vdW-DF2": 1.46, "RPBE": 1.31, "BEEF-vdW": 1.34, "r²SCAN+rVV10": 1.57, "range": "0.26 eV, 18% of their mean size"}, "rev-vdW-DF2_zero_point_change_to_the_top_eV": -0.04, "rev-vdW-DF2_prefactor_at_300_°C_per_s": "9.3e+12", "log10_rate_constant_per_s": {"rev-vdW-DF2": [-2.2, 0.5, 2.4], "RPBE": [-0.6, 1.8, 3.5], "BEEF-vdW": [-1.0, 1.5, 3.2], "r²SCAN+rVV10": [-3.4, -0.5, 1.5], "range": [2.8, 2.3, 2.0]}}, "top_in_rev-vdW-DF2": {"depth_Å": 1.36, "height_over_the_clean_face's_outermost_atoms_Å": -1.46, "nearest_neighbours_Å": {"Si": [1.8, 1.93, 2.05], "Ti": [2.07, 2.09]}, "nearest_other_guest_Å": 2.61, "bader_charge_e": -2.08, "largest_move_of_a_film_atom_Å": 0.84, "strain_energy_of_the_film_without_its_guests_on_the_structures_mesh_eV": 3.04, "wavenumbers_cm-1": "480 623", "it_and_its_neighbours_Å": "N 0.00 0.00 -1.46; Si 0.80 1.39 -2.27; Si -1.11 -1.39 -2.21; Si 0.76 0.65 0.33; Ti 1.53 -1.38 -1.33; Ti -1.71 0.48 -0.36; N 4.50 3.14 0.17; N 0.52 -2.81 0.12; N -0.61 -0.32 1.06"}, "minima_on_its_two_sides_in_rev-vdW-DF2": {"outer": {"is": "shallow", "depth_Å": 0.12, "eV_against_the_top_on_the_structures_mesh": -2.63}, "inner": {"is": "shallow", "depth_Å": 1.87, "eV_against_the_top_on_the_structures_mesh": -1.61}}}}, "doubts": ["Some of these results are doubtful; see the notes after them."], "notes_on_the_results": {"doubts": ["The top before the deep state has a minimum on its inner side that lies 0.06 eV under that side's state, so the barrier from there is that much higher."]}, "run_times": ["rev-vdW-DF2 single points on a crystal at several volumes in VASP (6 atoms): 1,139 s on 16 vCPUs (AMD EPYC).", "RPBE single points on a crystal at several volumes in VASP (6 atoms): 303 s on 16 vCPUs (Intel Xeon).", "BEEF-vdW single points on a crystal at several volumes in VASP (6 atoms): 1,017 s on 16 vCPUs (AMD EPYC).", "r²SCAN+rVV10 single points on a crystal at several volumes in VASP (6 atoms): 1,072 s on 16 vCPUs (AMD EPYC).", "a search with the learned potential PET-MAD, 8 runs (72 to 76 atoms): 16 to 4,858 s each on 16 vCPUs (AMD EPYC, Intel Xeon).", "rev-vdW-DF2 relaxation of a slab in VASP, with the learned potential PET-MAD choosing the steps, 18 runs (72 to 76 atoms): 470 to 3,706 s each on 16 vCPUs (AMD EPYC, Intel Xeon).", "rev-vdW-DF2 single point on a slab in VASP, with Bader's charges by critic2, 8 runs (72 to 76 atoms): 759 to 1,495 s each on 16 vCPUs (AMD EPYC, Intel Xeon).", "RPBE, BEEF-vdW and r²SCAN+rVV10 single points on a slab in VASP, 6 runs (72 to 76 atoms): 2,906 to 6,869 s each on 16 vCPUs (AMD EPYC, Intel Xeon).", "rev-vdW-DF2 test for spin in VASP (72 atoms): 1,034 s on 16 vCPUs (Intel Xeon).", "rev-vdW-DF2 test for spin, force constants of a guest, and single point without it in VASP, 6 runs (76 atoms): 1,590 to 2,460 s each on 16 vCPUs (AMD EPYC, Intel Xeon).", "rev-vdW-DF2 search for a saddle in VASP, with the learned potential PET-MAD choosing the steps, 10 runs (76 atoms): 965 to 3,393 s each on 16 vCPUs (AMD EPYC, Intel Xeon).", "rev-vdW-DF2 relaxations from a saddle's two sides in VASP, with the learned potential PET-MAD choosing the steps, 3 runs (76 atoms): 1,840 to 4,543 s each on 16 vCPUs (Intel Xeon).", "rev-vdW-DF2 band between two minima in VASP, with the learned potential PET-MAD choosing the steps, 2 runs (76 atoms): 1,190 to 4,408 s each on 32 vCPUs (AMD EPYC).", "rev-vdW-DF2 relaxation of a molecule, and its single points in four functionals, in VASP, 2 runs (2 to 4 atoms): 132 to 197 s each on 16 vCPUs (AMD EPYC, Intel Xeon)."]}